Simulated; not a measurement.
{"formula": "Mg2Co5P3", "space_group": "Cmc2_1", "property": "relaxed structure and formation energy", "method": {"name": "r²SCAN", "program": "dft", "known_error": "On magnetic metals in our tests, it missed measured formation enthalpies by 0.08 eV per atom and volumes by 2% on average. Its competing phases and elements may have used any of our builds. Put on one zero, their energies agreed within 0.13 meV per atom in nine of ten, but about one magnetic run in fifty ended in another state."}, "notes": ["A learned potential took the relaxation's first steps, and DFT finished it. No distortion of lower symmetry was looked for, except any that an order of spins or orbitals brings, so the crystal may be unstable against one.", "The hull is built from a list of measured and predicted phases of these elements, in the same method. Most of those were relaxed by a learned potential and then loosely by DFT, which in a few left the potential's cell as it was.", "In our tests the cohesive energies of 22 transition metals missed by 0.4 eV per atom on average, and a compound carries its elements' errors in proportion.", "The states at the Fermi level are averaged over about 0.1 eV.", "A label such as Mg1 counts that element's sites, in the structure's order.", "The formation energy is relative to hcp Mg, ferromagnetic fcc Co (lower in r²SCAN than its usual form) and black P (measured enthalpies usually start from red P or else from white P, which lies higher).", "Our list of phases has no other structure of this formula, so none was compared.", "r²SCAN puts the magnetic metals Cr, Fe and Co too low in energy beside many of their compounds, so one that has been made can seem unstable, most of all where that element is among its competing phases. In our tests, the formation energies of CoSb, Co₂P, Zr₂Co, HfCo₂, FeGe, FeSi and Cr₃Si lay about 0.1 to 0.2 eV per atom above measured ones, but those of Pt's alloys with Cr or Fe (CrPt₃, FePt, FePt₃ and Fe₃Pt) lay about as far below.", "r²SCAN can give a metal moments that are too large, or that the real one lacks, and can choose the wrong order."], "caution": "Some of these results are doubtful; see the notes after them.", "structure": {"cell": {"a": 3.689, "b": 21.768, "c": 5.937}, "sites": [["Mg", "4a", 0, 0.0208, 0.001], ["Mg", "4a", 0, 0.3259, 0], ["Co", "4a", 0, 0.0946, 0.3717], ["Co", "4a", 0, 0.2077, 0.8073], ["Co", "4a", 0, 0.2096, 0.2184], ["Co", "4a", 0, 0.3714, 0.5235], ["Co", "4a", 0, 0.4427, 0.1596], ["P", "4a", 0, 0.1096, 0.7425], ["P", "4a", 0, 0.2704, 0.5136], ["P", "4a", 0, 0.454, 0.7865]], "relaxed_in": "r²SCAN", "before_relaxation": {"source": "a calculated one from the Alexandria database", "space_group": "Cmc2_1", "cell": {"a": 3.659, "b": 21.823, "c": 6.05}, "sites": [["Mg", "4a", 0, 0.0214, 0], ["Mg", "4a", 0, 0.3249, 0.0162], ["Co", "4a", 0, 0.096, 0.3719], ["Co", "4a", 0, 0.2072, 0.8298], ["Co", "4a", 0, 0.2123, 0.238], ["Co", "4a", 0, 0.3717, 0.5226], ["Co", "4a", 0, 0.4434, 0.1594], ["P", "4a", 0, 0.1105, 0.7482], ["P", "4a", 0, 0.2698, 0.5366], ["P", "4a", 0, 0.4537, 0.7861]]}}, "values": {"formation_energy_eV_per_atom": -0.401, "energy_above_hull_meV_per_atom": 119, "cohesive_energy_eV_per_atom": 4.12, "band_gap_eV": 0.0, "states_at_fermi_level_per_eV_per_atom": 0.29, "unenhanced_sommerfeld_coefficient_mJ_per_K2_per_mol_of_atoms": 0.69, "density_g_per_cm3": 6.08, "volume_Å3_per_atom": 11.92, "magnetic_order": "antiferromagnetic", "kind_of_order_is_decided_in_this_method": false, "net_moment_μB_per_formula_unit": 0.0, "dimensions_of_bonding": 3, "is_polar": true, "nearest_neighbours_Å": {"Co–P": 2.17, "Mg–P": 2.47, "Mg–Co": 2.61}, "neighbours": {"Mg1": "5 P (1 at 2.47, 2 at 2.56 and 2 at 2.67 Å) and 6 Co at 2.63 to 2.85 Å [1 more P at 3.18 Å]", "Mg2": "10 Co at 2.61 to 3.00 Å and 4 P (2 at 2.73 and 2 at 2.79 Å) [2 more P at 3.06 to 3.13 Å]", "Co1": "3 P (2 at 2.19 and 1 at 2.23 Å), 4 Mg (1 at 2.63, 2 at 2.64 and 1 at 2.72 Å) and 3 Co (2 at 2.64 and 1 at 2.66 Å)", "Co2": "4 P (1 at 2.17, 1 at 2.22 and 2 at 2.26 Å), 3 Co (1 at 2.44 and 2 at 2.63 Å) and 3 Mg (2 at 2.69 and 1 at 2.82 Å) [CoP₄ tetrahedron, angles 107 to 118°]", "Co3": "3 P (1 at 2.20 and 2 at 2.25 Å), 6 Co at 2.44 to 2.80 Å and 3 Mg (2 at 2.61 and 1 at 2.84 Å)", "Co4": "4 P (1 at 2.20, 1 at 2.38 and 2 at 2.52 Å), 7 Co at 2.66 to 2.87 Å and 3 Mg (2 at 2.99 and 1 at 3.00 Å)", "Co5": "4 P (2 at 2.22, 1 at 2.23 and 1 at 2.37 Å), 3 Co (2 at 2.64 and 1 at 2.66 Å) and 5 Mg (2 at 2.68, 1 at 2.71 and 2 at 2.85 Å) [CoP₄ tetrahedron, angles 102 to 115°]", "P1": "6 Co (4 at 2.17 to 2.23 and 2 at 2.52 Å) and 3 Mg (1 at 2.47 and 2 at 2.73 Å)", "P2": "7 Co at 2.20 to 2.26 Å and 2 Mg at 2.79 Å", "P3": "5 Co at 2.19 to 2.38 Å and 4 Mg (2 at 2.56 and 2 at 2.67 Å)"}, "shortest_distances_of_other_pairs_Å": {"Mg–Mg": 3.1}, "lowest_mixture_of_other_formulas": [{"formula": "Mg2Co12P7", "space_group": "P-6", "share_of_atoms": 0.618, "formation_energy_eV_per_atom": -0.528, "structure_is_from": "the Materials Project"}, {"formula": "Mg3P2", "space_group": "Ia-3", "share_of_atoms": 0.235, "formation_energy_eV_per_atom": -0.824, "structure_is_from": "the Materials Project"}, {"formula": "Co", "share_of_atoms": 0.147}], "energy_above_that_mixture_meV_per_atom": 119}, "notes_on_the_results": {"notes": ["Through its 5 P, Mg1 shares edges with 4 Mg and 8 Co, and corners with 6 Mg (Mg–P–Mg 134 to 137°) and 10 Co. Through its 4 P, Mg2 shares edges with 2 Mg and 6 Co, and corners with 2 Mg (Mg–P–Mg 137°) and 14 Co. Through its 3 to 4 P, each Co shares edges with 1 to 5 Mg and 2 to 5 Co, and corners with 3 to 7 Mg and 9 to 14 Co (Co–P–Co 78 to 157°).", "The magnetic order is undecided, since the lowest states are too close to rank with confidence.", "Its electrons could fill whole bands, but these overlap the next by at least 0.82 eV."]}, "run_times": {"relaxation_and_ground_state": ["The learned potential PET-OMat, first guess at the structure, which DFT may not use (20 atoms): 6 s on 4 vCPUs (AMD EPYC).", "r²SCAN single point, 2 runs (20 atoms): 46 s (144 k-points, light settings) and 62 s (60 k-points, spin-polarised) on 4 vCPUs (Intel Xeon).", "r²SCAN single point, 42 runs (spin-polarised): from 16 s (20 atoms, 160 k-points, light settings) to 2.9 min (40 atoms, 240 k-points) on 16 vCPUs, summing to 37 min.", "r²SCAN relaxation, 2 runs (20 atoms, 160 k-points, spin-polarised): 78 s (13 steps) and 2.5 min (9 steps) on 16 vCPUs.", "r²SCAN single point, 2 runs (20 atoms, 144 k-points, spin-polarised, light settings): 4.2 to 5.1 min each on 16 vCPUs (Intel Xeon).", "r²SCAN single point with band energies (40 atoms, 240 k-points, bands at 112 k-points, spin-polarised): 3.5 min on 16 vCPUs (Intel Xeon).", "Together these used 14 vCPU-hours."]}}